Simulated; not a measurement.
{"property": "core-level binding energies and their shifts (XPS)", "surface": "Si(111), with one Cl on each top Si atom", "species": "Si2H6 (disilane), after a reaction on the surface. It is split into SiH3 (bonded to the surface's Si) and ClH3Si (with Cl from the slab, with no bond to the surface). Within the adsorbate 1 Si–Si bond opened. Within the slab 1 Si–Cl bond opened.", "structure_from": "r²SCAN+rVV10 in our DFT code relaxed it, after a search with a learned potential. That search was for the whole adsorbate and met this product on the way, so other products may lie lower, and the barrier to it wasn't calculated. In that functional it lies at -0.48 eV from the clean slab and the free adsorbate.", "series": ["Core levels of the products of the adsorption of Si2H6 on Si(111), changing how the surface is ended"], "slab": "The slab was cut from the bulk crystal, with 3 bilayers and an H-capped back. The lowest bilayer and its H are held. Here its cell has 56 Si, 15 H and 9 Cl in all, on 1.15 nm², which makes 0.87 of the added species per nm².", "definition": "A binding energy is the energy that takes one electron out of that atom's core shell, with the other electrons relaxed and the nuclei held, as in the main line of an X-ray photoelectron spectrum (XPS). It counts from the clean face's vacuum level, with the substrate's own lines held where they are on the clean face, as spectra are aligned in practice. A measured spectrum counts from the sample's Fermi level, and so lies several eV lower, so it's the distances between the lines here, the substrate's included, that compare with one. A shift is this line less the other, so that a positive one is a higher binding energy. Its initial-state part is the change in the depth of the shell's Kohn–Sham level without a hole, and its final-state part is the rest, which is negative where the hole is better screened. Satellites, multiplets and vibrations are left out.", "method": "Plane-wave PAW DFT in VASP 6.6.1, in r²SCAN, HSE06 and PBEsol, all on that one structure, with a cutoff of 450 eV, real-space projectors, Gaussian smearing of 0.05 eV, a shifted 2×2 mesh, and the Coulomb kernel cut off across the vacuum. The PAW files are Si_GW, H and Cl_GW. Each energy is the difference of two self-consistent total energies, with and without the hole (ΔSCF). The hole is spherical and has no spin, and the rest of the core is frozen. The runs have no spin. The electron leaves the slab. Our own classical correction turns the thin slab, with a hole in every cell, into a thick solid with one hole. It treats the hole as a charge in a layered dielectric (after Komsa and Pasquarello, Phys. Rev. Lett. 110, 095505, 2013), whose permittivity is the slab's own answer to a field in r²SCAN. With a hole the bands' fillings are held, with few or no empty bands, so VASP's warnings of too few bands and of their order are expected. The energy is minimised until a step gains under 3 meV, or for at most 16 steps (twice, if those still gain over 30), in PBEsol from the ground state's orbitals, and then in each other functional from the last one's. That aims at the state which grows out of the ground state, though where the hole pulls an empty level down, electrons can drift into it. HSE06 took one point of that mesh, plus r²SCAN's change from there to the whole mesh. Charges are Bader's, from critic2, and count the hole's own. They're only a rough guide to a shift, since a hole makes its atom's basin swell, and the border between two atoms of one element moves easily. So a species' gain of Bader electrons overstates what the hole draws from the slab, most of all where its atom is bonded to the surface. A bond here is a distance within about 0.4 Å of the sum of two covalent radii. For H that is 0.3 Å, so a line's fragment may be named without an H that bridges to the surface.", "scale": "The calculation gives only differences, so each functional is made to match one measured line of each element, which no shift depends on: Si 2p3/2 at 107.1 eV in SiH4 gas (our estimate from the 107.3 eV that Ozaki et al., 2016 give for Si 2p, which we take for the doublet's centre); Cl 2p3/2 at 207.39 eV in HCl gas (as given by Beach, 1985).", "known_errors": "Our lab check was on bare and ended faces of Si, Ge, diamond and SiC, small organic molecules on Si and Ge, and bare III–V faces. r²SCAN missed 31 measured shifts between two lines of one element in one sample by 0.12 eV on average, or 25% of their mean size (HSE06 by 0.12 eV and PBEsol by 0.14 eV), and by 0.6 at most, and had the right sign in 24 of the 25 of 0.2 eV or more. It missed 6 distances between lines of unlike elements by 0.17 eV on average, or 0.06% (HSE06 by 0.16 eV and PBEsol by 0.24 eV), and by 0.3 at most. In a change of those from one species or surface to another it missed by 0.23 eV, or 25% of the changes' mean size. That met our own marks. It had no case like this one, with such a species on this sort of substrate, so these values' errors may be larger. On the molecules by which we chose the PAW files, r²SCAN's shifts differed on average from those of all-electron PySCF, whose whole core relaxes, by 0.18 eV for Si (7%; 6 molecules; 0.11 eV in the final-state part alone) and 0.09 eV for Cl (3%; 7 molecules; 0.03 eV in the final-state part alone). In tests on a few insulators and semiconductors, a line moved by 0.03 eV on average and 0.16 at most with the holes twice as far apart, at the same coverage (21 holes, in PBEsol); by 0.03 eV on average and 0.10 at most with a thicker slab (9 holes, in PBEsol); by 0.01 eV on average and 0.08 at most with a finer k-mesh (15 holes, in PBEsol); by 0.03 eV on average and 0.13 at most with a cutoff of 600 eV and exact projectors (9 holes, in r²SCAN). No shift of a surface species from a free molecule was checked against measurements, and such a one also has the error of the face's vacuum level. The lines are for this coverage, and include the field of the species in the other cells. In three PBEsol tests outside metals, a quarter of the coverage moved a line by 0.14 to 0.37 eV, or 14 to 27% of the species' change to the vacuum level. A line also depends on its structure: bonds 0.02 Å shorter moved one molecule's Hf 4f by 0.22 eV.", "substrate": {"about": "Its own lines are of a hole on one atom near the clean slab's middle, which is only 6 Å under its outermost atoms, moved by their initial-state shifts to the mean of that element's atoms there.", "binding_energy_eV": {"Si 2p3/2": {"r²SCAN": 105.07, "HSE06": 105.23, "PBEsol": 105.14}}, "electronic_permittivity_in_the_slab's_middle_in_r²SCAN": 10.9, "change_of_the_vacuum_level_from_the_clean_face's_in_r²SCAN_eV": -0.21}, "lines": [{"line": "Si 2p3/2", "atom": "Si1", "which_is": "Si in SiH3, bonded to 3 H, and to Si of the surface", "atoms_like_it_with_itself": 1, "bond_lengths_ang": {"H": [1.48, 1.48, 1.48], "surface Si": [2.37]}, "height_over_the_clean_face's_outermost_heavy_atom_ang": 0.4, "binding_energy_eV": {"r²SCAN": 105.17, "HSE06": 105.25, "PBEsol": 105.14}, "shifts": [{"from": "the substrate's own line", "eV": {"r²SCAN": 0.11, "HSE06": 0.02, "PBEsol": 0.0}, "initial-state_part_in_r²SCAN_eV": -0.91, "final-state_part_in_r²SCAN_eV": 1.02}, {"from": "free Si2H6's Si bonded to 3 H and Si", "eV": {"r²SCAN": -1.41, "HSE06": -1.35, "PBEsol": -1.48}, "initial-state_part_in_r²SCAN_eV": 0.61, "final-state_part_in_r²SCAN_eV": -2.02}], "in_r²SCAN": {"bader_charge_without_and_with_the_hole_e": [2.15, 0.88], "species'_gain_of_bader_electrons_with_the_hole": 1.02, "correction_for_the_hole's_images_already_included_eV": 2.79}}, {"line": "Si 2p3/2", "atom": "Si2", "which_is": "Si in SiH3, bonded to 3 H, and to Cl of the surface", "atoms_like_it_with_itself": 1, "bond_lengths_ang": {"H": [1.48, 1.48, 1.48], "surface Cl": [2.06]}, "height_over_the_clean_face's_outermost_heavy_atom_ang": 3.3, "binding_energy_eV": {"r²SCAN": 107.02, "HSE06": 107.05, "PBEsol": 106.92}, "shifts": [{"from": "the substrate's own line", "eV": {"r²SCAN": 1.95, "HSE06": 1.83, "PBEsol": 1.78}, "initial-state_part_in_r²SCAN_eV": -0.28, "final-state_part_in_r²SCAN_eV": 2.23}, {"from": "free Si2H6's Si bonded to 3 H and Si", "eV": {"r²SCAN": 0.44, "HSE06": 0.46, "PBEsol": 0.3}, "initial-state_part_in_r²SCAN_eV": 1.24, "final-state_part_in_r²SCAN_eV": -0.8}], "in_r²SCAN": {"bader_charge_without_and_with_the_hole_e": [2.68, 1.84], "species'_gain_of_bader_electrons_with_the_hole": 0.54, "correction_for_the_hole's_images_already_included_eV": 3.56}}, {"line": "Si 2p3/2", "atom": "Si3", "which_is": "surface Si bonded to 3 Si, and to Si of the species", "atoms_like_it_with_itself": 1, "bond_lengths_ang": {"Si": [2.36, 2.36, 2.36], "species Si": [2.37]}, "height_over_the_clean_face's_outermost_heavy_atom_ang": -1.9, "binding_energy_eV": {"r²SCAN": 104.99, "HSE06": 105.13, "PBEsol": 105.06}, "shifts": [{"from": "the substrate's own line", "eV": {"r²SCAN": -0.08, "HSE06": -0.1, "PBEsol": -0.08}, "initial-state_part_in_r²SCAN_eV": -0.2, "final-state_part_in_r²SCAN_eV": 0.12}], "in_r²SCAN": {"bader_charge_without_and_with_the_hole_e": [0.0, -1.51], "correction_for_the_hole's_images_already_included_eV": 2.59}}, {"line": "Cl 2p3/2", "atom": "Cl4", "which_is": "surface Cl bonded to Si of the species", "atoms_like_it_with_itself": 1, "bond_lengths_ang": {"species Si": [2.06]}, "height_over_the_clean_face's_outermost_heavy_atom_ang": 3.0, "binding_energy_eV": {"r²SCAN": 205.23, "HSE06": 205.21, "PBEsol": 205.2}, "in_r²SCAN": {"bader_charge_without_and_with_the_hole_e": [-0.76, 0.04], "correction_for_the_hole's_images_already_included_eV": 3.54}}], "agreement_of_the_functionals": {"shifts_whose_sign_they_agree_on": 3, "shifts_whose_sign_they_disagree_on": 0, "other_shifts_within_0.1_eV_of_zero_in_one_or_more": 2, "their_mean_span": "0.12 eV, or 15% of the shifts' mean size"}, "clean_face's_top_atoms'_binding_energies_in_r²SCAN_eV": ["Cl bonded to Si, 0.0 Å deep: 204.47", "Si bonded to Cl and 3 Si, 2.1 Å deep: 105.86", "Si bonded to 4 Si, 2.8 Å deep: 104.90"], "structure": {"about": "In Å, with z along the outward normal. The atoms with lines are numbered, and the rest of the species and the slab's nearest atoms follow.", "cell_ang": [[11.531, 0.0, 0.0], [-5.766, 9.986, 0.0], [0.0, 0.0, 26.0]], "atoms": ["Si1 0.00 0.00 0.00", "Si2 3.81 2.24 2.83", "Si3 0.00 -0.01 -2.37", "Cl4 5.57 1.20 2.59", "H -1.36 -0.32 0.48", "H 0.96 -1.02 0.48", "H 0.41 1.34 0.47", "H 3.96 3.57 2.21", "H 3.55 2.38 4.28", "H 2.72 1.48 2.18", "Si 0.01 -2.20 -3.25", "Si -1.91 1.08 -3.25", "Si 1.89 1.10 -3.25", "Cl 2.00 3.44 -0.46", "Cl 1.98 -3.46 -0.45", "Cl -3.99 0.01 -0.45", "Cl -1.91 3.28 -0.44", "Cl 3.80 0.01 -0.45", "Cl -1.89 -3.30 -0.44", "Cl 5.77 3.32 -0.45"]}, "run_times": ["the ground state of a slab in VASP, in PBEsol and then r²SCAN, with its answer to a field (80 atoms): 561 s on 16 vCPUs (AMD EPYC).", "the ground state of a slab in VASP, in PBEsol and then r²SCAN and then HSE06 (80 atoms): 557 s on 16 vCPUs (Intel Xeon).", "a core hole of a slab in VASP, in PBEsol and then r²SCAN, 4 runs (80 atoms): 315 to 389 s each on 16 vCPUs (AMD EPYC, Intel Xeon).", "a core hole of a slab in VASP, in PBEsol and then r²SCAN and then HSE06, 4 runs (80 atoms): 385 to 429 s each on 16 vCPUs (AMD EPYC, Intel Xeon)."]}